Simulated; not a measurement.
{"formula": "Hf2V3Ga", "space_group": "R-3m", "property": "a calculation that gave no result", "of": {"calculation": "magnetocrystalline anisotropy", "settings": {"functional": "r2SCAN", "self-consistent": false}}, "method": {"name": "magnetocrystalline anisotropy, for the crystal as relaxed in r²SCAN", "program": "dft"}, "notes": ["The remaining notes are on the crystal's structure and ground state.", "r²SCAN can give a metal moments that are too large, or that the real one lacks, and can choose the wrong order."], "caution": "The crystal's structure or ground state is in some doubt; see the notes after the results.", "structure": {"cell": {"a": 5.185, "c": 12.969}, "sites": [["Hf", "6c", 0, 0, 0.3753], ["V", "9d", 0.5, 0, 0.5], ["Ga", "3a", 0, 0, 0]], "relaxed_in": "r²SCAN", "starting_structure": "a calculated one from the Alexandria database"}, "ground_state": {"method": "r²SCAN", "program": "dft", "energy_above_hull_meV_per_atom": 40, "magnetic_order": "ferrimagnetic"}, "notes_on_the_results": {"notes": ["The anisotropy is not settled, since the spins' response to spin–orbit coupling comes out unstable. An unstable response may be the method's fault, or the calculated collinear order may be no minimum.", "The remaining notes are on the crystal's structure and ground state.", "A non-collinear magnetic order, of which none was calculated, is likely to be lower.", "In its magnetic order, a distortion strains the crystal by up to 0.9%, which is averaged out in the structure that is given."]}, "run_times": {"this_calculation": ["r²SCAN single point with force-theorem magnetic anisotropy, stopped by an error, 3 runs (6 atoms, 7×7×7 k-mesh, spin-polarised): 36 s to 2.1 min each on 16 vCPUs, summing to 3.4 min."]}}